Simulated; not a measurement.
{"series": "Reduction of M(V) with 4 × fluoride, at a net charge of −1, to M(IV), with no proton", "what_changes": "the element M", "about": "These values are gathered from the members' own records, and the series may have further members that aren't given here. A pair of members is compared in the methods that have both. The methods disagree on it if two put it in opposite orders, each by more than any stated margin, and it's otherwise too close to tell if one is within that margin. Signs are counted likewise. A percentage is null where the mean size is within the margin. Agreement between methods doesn't show that they're right.", "quantities": [{"quantity": "standard potential against the hydrogen electrode, in V, with 12 outer waters", "methods_and_checks": ["Single points in def2-TZVPD and SMD water, with any CCSD(T) in a local approximation (DLPNO) and near its basis limit, on B3LYP-D4's structures and vibrations of the lowest forms that a learned potential proposed, at 25 °C. Any CCSD(T) has ωB97M-V's outer waters. All methods share their arrangements, which scatter by about 6 kJ/mol a solute, so small differences between members may be chance. Against 76 potentials that were measured, or follow from measured constants, ωB97M-V's values with 12 outer waters were 0.20 V off on average (34% of their mean size), with a mean error of +0.12. The other methods' average misses were: PBE0-D3(BJ) 0.19, r²SCAN-D4 0.31, CCSD(T) 0.08 (on 12). Between like-charged cases that differ only in the ion or the ligand, the 104 changes were off by 35% of their measured mean size, and 96% of the 83 of 0.2 V or more had the right sign. Within one oxidation state, the 46 changes were off by 14% of their measured mean size, and 100% of the 35 of 0.2 V or more had the right sign. The check of ωB97M-V, whose marks were 0.3 V, 50% and 85%, was passed."], "members": [{"member": "V", "note": "[VOF₄(H₂O)]⁻ + e⁻ ⇌ [VOF₄(H₂O)]²⁻.", "ωB97M-V": 1.18, "PBE0-D3(BJ)": 1.02, "r²SCAN-D4": 0.48}, {"member": "Mo", "note": "[MoOF₄(H₂O)]⁻ + e⁻ ⇌ [MoF₄(OH)₂]²⁻.", "ωB97M-V": -0.64, "PBE0-D3(BJ)": -0.63, "r²SCAN-D4": -0.9}, {"member": "W", "note": "[WOF₄(H₂O)]⁻ + e⁻ ⇌ [WF₄(OH)₂]²⁻.", "ωB97M-V": -1.06, "PBE0-D3(BJ)": -1.09, "r²SCAN-D4": -1.25}], "agreement": {"margin": 0.05, "all methods": {"on_each_member's_sign": {"agree": 3, "disagree": 0}, "on_each_pair's_order": {"agree": 3, "disagree": 0}}, "PBE0-D3(BJ) against ωB97M-V": {"on_each_member's_sign": {"agree": 3, "disagree": 0}, "on_each_pair's_order": {"agree": 3, "disagree": 0}, "mean_difference": -0.06, "mean_absolute_difference_as_percent_of_the_mean_size": 6.9, "mean_absolute_difference_in_changes_between_members_as_percent_of_their_mean_size": 7.6}, "r²SCAN-D4 against ωB97M-V": {"on_each_member's_sign": {"agree": 3, "disagree": 0}, "on_each_pair's_order": {"agree": 3, "disagree": 0}, "mean_difference": -0.383, "mean_absolute_difference_as_percent_of_the_mean_size": 39.9, "mean_absolute_difference_in_changes_between_members_as_percent_of_their_mean_size": 22.8}}}, {"quantity": "standard potential against the hydrogen electrode, in V, with no outer waters", "methods_and_checks": ["Single points in def2-TZVPD and SMD water, with any CCSD(T) in a local approximation (DLPNO) and near its basis limit, on B3LYP-D4's structures and vibrations of the lowest forms that a learned potential proposed, at 25 °C. Each species' form was chosen by ωB97M-V, allowing for outer waters, and so needn't be its lowest without them, or in another method. Against 76 potentials that were measured, or follow from measured constants, ωB97M-V's values with no outer waters were 0.47 V off on average (83% of their mean size), with a mean error of +0.43. The other methods' average misses were: PBE0-D3(BJ) 0.36, r²SCAN-D4 0.27, LC-ωPBE-D3(BJ) 0.44, CCSD(T) 0.29 (on 12). Between like-charged cases that differ only in the ion or the ligand, the 104 changes were off by 29% of their measured mean size, and 99% of the 83 of 0.2 V or more had the right sign. Within one oxidation state, the 46 changes were off by 18% of their measured mean size, and 100% of the 35 of 0.2 V or more had the right sign. The check of ωB97M-V, whose marks were 0.3 V, 50% and 85%, was missed."], "members": [{"member": "V", "note": "[VOF₄(H₂O)]⁻ + e⁻ ⇌ [VOF₄]²⁻ + H₂O.", "ωB97M-V": 0.82, "PBE0-D3(BJ)": 0.53, "r²SCAN-D4": -0.11, "LC-ωPBE-D3(BJ)": 0.69}, {"member": "Mo", "note": "[MoOF₄(H₂O)]⁻ + e⁻ ⇌ [MoF₄(OH)₂]²⁻.", "ωB97M-V": -0.68, "PBE0-D3(BJ)": -0.93, "r²SCAN-D4": -1.14, "LC-ωPBE-D3(BJ)": -0.77}, {"member": "W", "note": "[WOF₄(H₂O)]⁻ + e⁻ ⇌ [WF₄(OH)₂]²⁻.", "ωB97M-V": -1.21, "PBE0-D3(BJ)": -1.44, "r²SCAN-D4": -1.61, "LC-ωPBE-D3(BJ)": -1.29}], "agreement": {"margin": 0.05, "all methods": {"on_each_member's_sign": {"agree": 2, "disagree": 1}, "on_each_pair's_order": {"agree": 3, "disagree": 0}}, "PBE0-D3(BJ) against ωB97M-V": {"on_each_member's_sign": {"agree": 3, "disagree": 0}, "on_each_pair's_order": {"agree": 3, "disagree": 0}, "mean_difference": -0.257, "mean_absolute_difference_as_percent_of_the_mean_size": 28.4, "mean_absolute_difference_in_changes_between_members_as_percent_of_their_mean_size": 3.0}, "r²SCAN-D4 against ωB97M-V": {"on_each_member's_sign": {"agree": 2, "disagree": 1}, "on_each_pair's_order": {"agree": 3, "disagree": 0}, "mean_difference": -0.597, "mean_absolute_difference_as_percent_of_the_mean_size": 66.1, "mean_absolute_difference_in_changes_between_members_as_percent_of_their_mean_size": 26.1}, "LC-ωPBE-D3(BJ) against ωB97M-V": {"on_each_member's_sign": {"agree": 3, "disagree": 0}, "on_each_pair's_order": {"agree": 3, "disagree": 0}, "mean_difference": -0.1, "mean_absolute_difference_as_percent_of_the_mean_size": 11.1, "mean_absolute_difference_in_changes_between_members_as_percent_of_their_mean_size": 2.5}}}]}